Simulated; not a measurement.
{"formula": "CuMg3O4", "space_group": "Cmmm", "property": "band gap", "method": {"name": "HSE06, without phonons or spin–orbit coupling", "program": "dft", "known_error": "In our tests on nine magnetic oxides of copper, HSE06's gap was always wider than the measured one, by 1.4 eV on average."}, "notes": ["Whether the gap is direct is judged in the zone of the magnetic cell, which is twice as large as the crystal's primitive cell and folds its bands.", "Excitations within a partly filled d shell can absorb light far below this gap.", "The remaining notes are on the crystal's structure and ground state.", "r²SCAN can choose the wrong magnetic order, or give one to a crystal that really has none."], "caution": "The crystal's structure or ground state is in some doubt; see the notes after the results.", "structure": {"cell": {"a": 6.068, "b": 8.168, "c": 3.023}, "sites": [["Cu", "2a", 0, 0, 0], ["Mg", "2b", 0.5, 0, 0], ["Mg", "4f", 0.25, 0.25, 0.5], ["O", "4h", 0.267, 0, 0.5], ["O", "4i", 0, 0.2416, 0]], "relaxed_in": "r²SCAN", "starting_structure": "a calculated one from the Alexandria database"}, "values": {"band_gap_eV": 2.84, "gap_type": "indirect", "least_direct_gap_eV": 3.1, "sizes_of_the_largest_moments_within_atomic_spheres_μB": {"Cu": 0.76}}, "ground_state": {"method": "r²SCAN", "program": "dft", "energy_above_hull_meV_per_atom": 64, "band_gap_eV": 0.42, "magnetic_order": "antiferromagnetic"}, "notes_on_the_results": {"notes": ["The remaining notes are on the crystal's structure and ground state.", "Another structure of this formula, one from the Materials Project in space group Pm-3m, lies 33 meV per atom below the crystal."]}, "run_times": {"this_property": ["HSE06 single point with band energies (16 atoms, 48 k-points, bands at 1 k-point, spin-polarised): 24 s on 16 vCPUs (AMD EPYC)."]}}